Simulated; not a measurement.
{"formula": "CaH2", "space_group": "P6_3/mmc", "property": "spin–orbit splittings at the band edges", "method": {"name": "r²SCAN with spin–orbit coupling", "program": "dft", "known_error": "In our tests on 11 semiconductors with no atom heavier than tellurium, r²SCAN's split-off energies were typically 5% under the measured ones (in Carrier and Wei, arXiv:cond-mat/0403409), while its gaps are usually too narrow, and its spin splittings have had only one test against measurement (Sakano et al., arXiv:1205.3005)."}, "notes": ["The bands, and so the gap, were made self-consistent with spin–orbit coupling, with no atom moved.", "The crystal has an inversion, which with time reversal keeps every level twofold, so no band's spins are split.", "The remaining notes are on the crystal's structure and ground state.", "A real form can lie above another if it is made at high pressure or temperature. DFT can also misrank two forms, as r²SCAN puts rutile above anatase, and hcp Co above bcc.", "The gap in r²SCAN is typically 20 to 30% too narrow, by our tests."], "structure": {"cell": {"a": 3.798, "c": 5.334}, "sites": [["Ca", "2c", "1/3", "2/3", 0.25], ["H", "2a", 0, 0, 0], ["H", "2d", "1/3", "2/3", 0.75]], "relaxed_in": "r²SCAN", "starting_structure": "a calculated one from the Materials Project"}, "values": {"r²SCAN_gap_without_the_coupling_eV": 1.11, "r²SCAN_gap_with_the_coupling_eV": 1.11, "valence_top_at": "Γ", "conduction_bottom_at": "H", "valence_spin_splitting_meV": 0, "valence_spin_splitting_coefficient_α_eV_Å": 0, "conduction_spin_splitting_meV": 0, "conduction_spin_splitting_coefficient_α_eV_Å": 0}, "ground_state": {"method": "r²SCAN", "program": "dft", "energy_above_hull_meV_per_atom": 61, "magnetic_order": "none"}, "notes_on_the_results": {"notes": ["Without the coupling, neither edge is a threefold level that lies clear of the other bands, so no split-off energy is given.", "The remaining notes are on the crystal's structure and ground state.", "The crystal lies 61 meV per atom above another structure of this formula, a measured one (COD 4103660) in space group Pnma."]}, "run_times": {"this_property": ["r²SCAN+SOC single point with band energies (6 atoms, 180 k-points, with a search for the band edges over many further k-points): 5 s on 16 vCPUs (AMD EPYC)."]}}